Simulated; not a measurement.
{"formula": "RbHoS2", "space_group": "R-3m", "property": "orbital make-up of the electronic states", "method": {"name": "r²SCAN+rVV10, with Löwdin's projections of the states", "program": "our DFT code", "known_error": "In our tests on 61 crystals, our DFT code and VASP agreed within 0.05 eV on a centre and 1 point on a share nine times in ten, but another choice of orbitals often changes a share by 10 to 60% of itself, and typically moves a centre by 0.1 eV, or by 0.3 for an early metal's d and 0.7 for a metal's p."}, "notes": ["Our DFT code projects the states on free atoms' orbitals, made orthogonal by Löwdin's method, and our own script averages over energy, so counts and shares are approximate.", "A shell's centre is the mean energy of the middle 80% of its filled states, over all its element's atoms, and its marks are the means around their 10% and 90% points. Its count includes its share of the bonds, so a formally empty shell has one too.", "Energies are from the valence-band top, and states are counted down to −17 eV. A shell may have gaps between its marks, so its centre is a mean and needn't be a level. Weight in a distant band can pull a mark far out, and the centre too.", "The shares of the highest filled and the lowest empty state are means over any states that are degenerate with them. Those within 0.3 eV can differ, since a flatter band nearby can outweigh that state.", "The rest of the states lies in shells that aren't named, such as most elements' outer s, or in no orbital, as between the atoms. Most metals' empty p shells aren't projected on, so their neighbours' counts and shares take in part of that weight.", "The d shell of Ho is wide enough to take in part of the neighbours' states, so its weight in the filled states can be too high.", "These states are calculated without spin–orbit coupling, which would split Rb 4p.", "The remaining notes are on the crystal's structure and ground state.", "Ho is calculated as trivalent, with its 4f electrons held in the core, so their moment and levels are left out. Its PAW file is pslibrary's, regenerated with an added f projector that was set by agreement with VASP.", "The gap in r²SCAN+rVV10 is usually too narrow, but the 4f levels that are left out, above all Pr's and Tb's, can really lie inside a wide gap, and make the real one narrower still."], "structure": {"cell": {"a": 4.016, "c": 22.819}, "sites": [["Rb", "3a", 0, 0, 0], ["Ho", "3b", 0, 0, 0.5], ["S", "6c", 0, 0, 0.231]], "relaxed_in": "r²SCAN+rVV10", "starting_structure": "a measured one from the Crystallography Open Database"}, "values": {"filled_shells": {"Rb 4p": {"electrons_per_atom": 6.0, "centre_eV": -10.18, "lower_mark_eV": -10.9, "upper_mark_eV": -9.9}, "Ho 5d": {"electrons_per_atom": 1.8, "centre_eV": null, "lower_mark_eV": null, "upper_mark_eV": -1.1}, "S 3p": {"electrons_per_atom": 4.9, "centre_eV": -1.47, "lower_mark_eV": -2.6, "upper_mark_eV": -0.5}}, "shares_within_0.3_eV_of_the_valence_band_top_percent": {"S 3p": 95, "Ho 5d": 2, "the rest": 2}, "shares_within_0.3_eV_of_the_conduction_band_bottom_percent": {"Ho 5d": 69, "S 3p": 8, "the rest": 23}, "shares_of_the_highest_filled_state_percent": {"S 3p": 99, "the rest": 1}, "shares_of_the_lowest_empty_state_percent": {"Ho 5d": 70, "S 3p": 6, "the rest": 24}}, "ground_state": {"method": "r²SCAN+rVV10", "program": "our DFT code", "energy_above_hull_meV_per_atom": 0, "magnetic_order_without_4f_moments": "none"}, "notes_on_the_results": {"notes": ["Part of Ho 5d lies far down, among the s bands, which pull its lower mark down to −11.2 eV, and can pull its centre too, which comes out at −2.96 eV, so neither is given as a value.", "The highest energy at which Rb 4p holds most of the states is −9.62 eV, and the next band begins 6.35 eV above that."]}, "run_times": {"this_property": ["Our DFT code, r²SCAN+rVV10 single point with density of states (4 atoms, 7×7×7 k-mesh, 16×16×16 k-mesh for the density of states): 10 s on 16 vCPUs (AMD EPYC)."]}}